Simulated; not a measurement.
{"formula": "Au2InGeTe4", "space_group": "I-4", "property": "orbital make-up of the electronic states", "method": {"name": "r²SCAN+rVV10, with Löwdin's projections of the states", "program": "our DFT code", "known_error": "In our tests on 61 crystals, our DFT code and VASP agreed within 0.05 eV on a centre and 1 point on a share nine times in ten, but another choice of orbitals often changes a share by 10 to 60% of itself, and typically moves a centre by 0.1 eV, or by 0.3 for an early metal's d and 0.7 for a metal's p."}, "notes": ["Our DFT code projects the states on free atoms' orbitals, made orthogonal by Löwdin's method, and our own script averages over energy, so counts and shares are approximate.", "A shell's centre is the mean energy of the middle 80% of its filled states, over all its element's atoms, and its marks are the means around their 10% and 90% points. Its count includes its share of the bonds, so a formally empty shell has one too.", "Energies are from the Fermi level, and states are counted down to −12 eV, or −17 for In 5s, In 5p, Ge 4s, Ge 4p, Te 5s and Te 5p. A shell may have gaps between its marks, so its centre is a mean and needn't be a level. Weight in a distant band can pull a mark far out, and the centre too.", "Densities of states are of both spins, and are converged to about 5%, except beside narrow peaks and in dips. Those at the Fermi level are averaged over about 0.1 eV, so beside a steep edge they take in its tail.", "The rest of the states lies in shells that aren't named, such as most elements' outer s, or in no orbital, as between the atoms. Most metals' empty p shells aren't projected on, so their neighbours' counts and shares take in part of that weight.", "These states are calculated without spin–orbit coupling, which would split Au 5d, In 5p and Te 5p."], "structure": {"cell": {"a": 6.385, "c": 12.653}, "sites": [["Au", "2a", 0, 0, 0], ["Au", "2c", 0, 0.5, 0.25], ["In", "2b", 0, 0, 0.5], ["Ge", "2d", 0, 0.5, 0.75], ["Te", "8g", 0.2401, 0.2463, 0.1273]], "relaxed_in": "r²SCAN+rVV10", "starting_structure": "a calculated one from the Alexandria database"}, "values": {"filled_shells": {"Au 5d": {"electrons_per_atom": 9.7, "centre_eV": -4.43, "lower_mark_eV": -5.5, "upper_mark_eV": -2.3}, "In 5s": {"electrons_per_atom": 1.2, "centre_eV": -6.75, "lower_mark_eV": -11.9, "upper_mark_eV": -3.2}, "In 5p": {"electrons_per_atom": 1.7, "centre_eV": null, "lower_mark_eV": null, "upper_mark_eV": -1.7}, "Ge 4s": {"electrons_per_atom": 1.7, "centre_eV": -8.55, "lower_mark_eV": -12.9, "upper_mark_eV": -1.7}, "Ge 4p": {"electrons_per_atom": 2.2, "centre_eV": null, "lower_mark_eV": null, "upper_mark_eV": -2.0}, "Te 5s": {"electrons_per_atom": 1.8, "centre_eV": -12.17, "lower_mark_eV": -13.0, "upper_mark_eV": -7.2}, "Te 5p": {"electrons_per_atom": 4.3, "centre_eV": -3.7, "lower_mark_eV": -6.4, "upper_mark_eV": -1.1}}, "states_at_the_fermi_level_per_eV_per_atom": 0.46, "mean_states_per_eV_per_atom_in_ranges_from_the_fermi_level": {"−1.5 to 0 eV": 0.36, "−0.3 to 0 eV": 0.34, "0 to 0.3 eV": 0.41, "0 to 1.5 eV": 0.3}, "shares_at_the_fermi_level_percent": {"Te 5p": 64, "Ge 4s": 16, "Au 5d": 9, "In 5p": 3, "Te 5s": 2, "Ge 4p": 2, "In 5s": 1, "the rest": 4}, "states_at_the_fermi_level_per_eV_per_atom_of_its_element": {"Au 5d": 0.16, "In 5s": 0.022, "In 5p": 0.093, "Ge 4s": 0.59, "Ge 4p": 0.066, "Te 5s": 0.019, "Te 5p": 0.58}}, "ground_state": {"method": "r²SCAN+rVV10", "program": "our DFT code", "energy_above_hull_meV_per_atom": 133, "magnetic_order": "none"}, "notes_on_the_results": {"notes": ["Part of In 5p lies far down, among the s bands, which pull its lower mark down to −12.4 eV, and can pull its centre too, which comes out at −5.30 eV, so neither is given as a value.", "Part of Ge 4p lies far down, among the s bands, which pull its lower mark down to −10.9 eV, and can pull its centre too, which comes out at −4.54 eV, so neither is given as a value.", "Within 1.5 eV of the Fermi level the density of states, per eV and atom and averaged over about 0.1 eV, is highest (0.71) at −1.15 eV. Within 1.5 eV of the Fermi level it is lowest (0.034) at +0.45 eV."]}, "run_times": {"this_property": ["Our DFT code, r²SCAN+rVV10 single point with density of states (8 atoms, 6×6×6 k-mesh, 12×12×12 k-mesh for the density of states): 65 s on 16 vCPUs (AMD EPYC)."]}}